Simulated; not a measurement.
{"formula": "Ga(SO4)F", "space_group": "P-1", "property": "refractive index and optical absorption", "method": {"name": "r²SCAN by independent particles, moved to HSE06's gap, without excitons, local fields, phonons or spin–orbit coupling", "program": "dft", "known_error": "In our tests on 54 crystals with direct gaps over 1.2 eV, it missed the refractive index measured below the gap by 3% on average, while Abbe numbers were about a quarter too high, and absorption near the edge was often only half the measured."}, "notes": ["The onsets share the error of HSE06's gap. In our tests on 19 crystals other than halides to which it gave over 6 eV, HSE06 missed the measured gap, mostly an edge of absorption, by 0.65 eV on average, and was usually too narrow.", "The remaining notes are on the crystal's structure and ground state.", "The gap in r²SCAN is typically 20 to 30% too narrow, by our tests."], "values": {"refractive_index_at_long_wavelengths": 1.62, "electronic_permittivity": 2.61, "refractive_index_at_589_nm": 1.63, "refractive_index_at_589_nm_by_polarisation": {"at 39° from c": 1.62, "at 15° from b": 1.63, "at 34° from a": 1.64}, "birefringence_at_long_wavelengths": 0.017, "birefringence_at_589_nm": 0.019, "abbe_number": 81, "onset_of_direct_absorption_at_1_per_μm_eV": 7.34, "onset_above_band_gap_eV": 0.78, "onset_of_direct_absorption_at_10_per_μm_eV": 8.19, "direct_absorption_at_589_nm_per_μm": 0, "efficiency_of_an_ideal_solar_cell_0.5_μm_thick_by_direct_absorption_percent": 0.0}, "structure": {"cell": {"a": 5.101, "b": 5.053, "c": 7.24, "alpha": 67.61, "beta": 68.44, "gamma": 83.83}, "sites": [["Ga", "1a", 0, 0, 0], ["Ga", "1g", 0, 0.5, 0.5], ["S", "2i", 0.3595, 0.0698, 0.2616], ["O", "2i", 0.2403, 0.2016, 0.4229], ["O", "2i", 0.2159, 0.1703, 0.1045], ["O", "2i", 0.3392, 0.8433, 0.8468], ["O", "2i", 0.3325, 0.7541, 0.369], ["F", "2i", 0.0627, 0.351, 0.7628]], "relaxed_in": "r²SCAN", "starting_structure": "a calculated one from the Open Quantum Materials Database"}, "ground_state": {"method": "r²SCAN", "program": "dft", "energy_above_hull_meV_per_atom": 0, "magnetic_order": "none"}, "notes_on_the_results": {"notes": ["Every transition is moved up by 1.29 eV, which makes the least direct gap 6.57 eV, as in HSE06. That is also its band gap.", "The transition across r²SCAN's least direct gap, at Γ, is forbidden or nearly so: its Kane energy 2|p|²/m is under 0.01 eV. The first transition at that point whose mean Kane energy is 1 eV or more lies 1.76 eV higher.", "Direct absorption that is under 1 per μm, but can still matter in a thick piece, begins at the least direct gap of 6.57 eV.", "Some polarisation reaches 1 per μm at 7.22 eV, and at 7.43 eV all of them do, a spread of 0.21 eV. The first polarisation lies at 41° from c and the last at 42° from b, 90° apart.", "Up to 14 eV, the mean ε₂, smoothed, has peaks of 1.5 at 9.3 eV and 3.6 at 12.0 eV."]}, "run_times": {"this_property": ["HSE06 single point with band energies (14 atoms, 45 k-points, bands at 8 k-points): 22 s on 16 vCPUs (AMD EPYC).", "r²SCAN single point with independent-particle optics, 2 runs (14 atoms, 120 k-points): 20 s (1 k-point for the optics, 25 empty bands) and 6.8 min (38 empty bands) on 4 vCPUs (AMD EPYC).", "Together these used 34 vCPU-minutes."]}}